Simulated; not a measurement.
{"formula": "LaAgSn2Te4", "space_group": "P2/m", "property": "electric field gradients and quadrupole couplings", "method": {"name": "r²SCAN+rVV10", "program": "dft", "known_error": "In our tests on 74 crystals, 83 quadrupole couplings of various elements lay typically 10% from the measured ones, and within 25% four times in five, though small ones can be far off."}, "notes": ["The gradients are for atoms at rest. Vzz is the tensor's principal value of largest size. A coupling is the size of eQVzz/h, for the isotope's tabulated quadrupole moment Q (Stone, IAEA, INDC(NDS)-0833, 2021). A site's number counts its element's sites in the structure's order.", "Spin–orbit coupling is left out, which can move the gradients at and beside Sn and Te. In our tests it moved some heavy elements' by next to nothing, and Bi's in Bi₂Se₃ by over half.", "The remaining notes are on the crystal's structure and ground state.", "r²SCAN+rVV10 puts Cu's and Ag's filled d levels too high, so such a compound's gap is typically 0.6 to 1.1 eV too narrow, and can close."], "values": {"sites": {"Ag": {"Vzz_1e21_V_per_m2": 2.11, "asymmetry": 0.12}, "La": {"Vzz_1e21_V_per_m2": -2.44, "asymmetry": 0.2, "Vzz_axis": "at 19° to its shortest bond (to Te)", "isotope": "139La", "quadrupole_coupling_size_MHz": 12.1, "highest_NQR_line_MHz": 2.59}, "Sn1": {"Vzz_1e21_V_per_m2": -3.77, "asymmetry": 0.62}, "Sn2": {"Vzz_1e21_V_per_m2": 2.26, "asymmetry": 0.29}, "Te1": {"Vzz_1e21_V_per_m2": 5.04, "asymmetry": 0.04}, "Te2": {"Vzz_1e21_V_per_m2": -9.23, "asymmetry": 0.3}}}, "structure": {"cell": {"a": 7.585, "b": 4.486, "c": 7.942, "beta": 109.63}, "sites": [["Ag", "1a", 0, 0, 0], ["La", "1e", 0.5, 0.5, 0], ["Sn", "1f", 0, 0.5, 0.5], ["Sn", "1g", 0.5, 0, 0.5], ["Te", "2m", 0.2445, 0, 0.7476], ["Te", "2n", 0.2389, 0.5, 0.2421]], "relaxed_in": "r²SCAN+rVV10", "starting_structure": "a calculated one from the Alexandria database"}, "ground_state": {"method": "r²SCAN+rVV10", "program": "dft", "energy_above_hull_meV_per_atom": 103, "magnetic_order": "none"}, "run_times": {"this_property": ["r²SCAN+rVV10 single point with electric field gradients (8 atoms, 144 k-points): 26 s on 4 vCPUs (AMD EPYC)."]}}